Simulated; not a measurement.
{"formula": "VO(SO4)", "space_group": "Pnma", "property": "Bader charges", "method": {"name": "r²SCAN+U (U = 1 eV on V), with Bader's analysis of the density", "program": "our DFT code", "known_error": "In our tests on over 100 crystals, our DFT code's and VASP's mean charges of an element differed by 0.01 e in the median, and by about 0.3 e at most, in perchlorates, where our DFT code's match a calculation with all the electrons."}, "notes": ["Sites are numbered by element in the order of the structure's list, and are given only where an element's atoms differ by 0.05 e or more.", "A Bader charge is not an oxidation state: in a salt it's usually smaller, and in an alloy it also counts how the atoms share the space.", "Our own script averages the atoms' charges, and gives any maximum of the density on a bond between two like atoms of a non-metal or metalloid to those atoms.", "The remaining notes are on the crystal's structure and ground state.", "r²SCAN+U can choose the wrong magnetic order, or give one to a crystal that really has none.", "A U can give moments to a compound with one d electron that really has none, as it does the metal SrVO₃, and VO₂, whose ions really pair."], "structure": {"cell": {"a": 7.249, "b": 6.299, "c": 7.215}, "sites": [["V", "4c", 0.1624, 0.25, 0.2328], ["S", "4c", 0.3751, 0.25, 0.6283], ["O", "4c", 0.0474, 0.25, 0.9814], ["O", "4c", 0.2113, 0.25, 0.5072], ["O", "4c", 0.3781, 0.25, 0.1785], ["O", "8d", 0.1271, 0.564, 0.2517]], "relaxed_in": "r²SCAN+U (U = 1 eV on V)", "starting_structure": "a measured one from the Crystallography Open Database"}, "values": {"mean_charges_e": {"V": 2.23, "S": 4.14, "O": -1.27}, "charges_of_unlike_sites_e": {"O1": -1.39, "O2": -1.37, "O3": -0.86, "O4": -1.37}, "mean_basin_volumes_Å3": {"V": 7.3, "S": 3.3, "O": 14.4}}, "ground_state": {"method": "r²SCAN+U", "program": "our DFT code", "energy_above_hull_meV_per_atom": 0, "magnetic_order": "antiferromagnetic"}, "run_times": {"this_property": ["Our DFT code, r²SCAN+U single point with Bader charges (28 atoms, 120 k-points, spin-polarised): 42 s on 16 vCPUs (AMD EPYC)."]}}